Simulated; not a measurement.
{"material": "perovskite BaZrO₃, stress-free", "wanted": "its permittivity, soft modes and gap, as a capacitor's dielectric", "series": ["perovskite AZrO₃, stress-free: A changes", "perovskite BaMO₃, stress-free: M changes"], "method": "Plane-wave PAW DFT in VASP 6.6.1 (a patched build, r10 and r13), at 0 K and without spin, in a neutral periodic cell, Ba₄Zr₄O₁₂. It has a cutoff of 600 eV, mostly the GW potentials, a correction for Pulay stress, and 16 k-points, moved a quarter of a step off Γ. The learned potential PET-MAD searched for distortions from 34 shaken starts, and PBEsol relaxed its lowest 2 minima and went on from the lowest. Each functional relaxed the atoms and the lattice itself, and went on downhill wherever a vibration at Γ was unstable, alone or with a strain, whose stiffness was taken from the learned potential. So only distortions with this cell's period were tried. Force constants are by central differences: along all 57 directions in PBEsol, and along the soft and polar ones (14 in r²SCAN+rVV10 and 14 in the LDA) in the others, with PBEsol's between the rest. Optical permittivities and Born charges are by perturbation theory, which VASP doesn't have for meta-GGAs. So each permittivity that is labelled r²SCAN+rVV10 has that functional's structure and forces, but PBEsol's optical part and Born charges on that structure. For fields of 1 MV/cm, the atoms are relaxed at fixed strain under the field's forces on their zero-field Born charges, with the symmetry that the field leaves. Gaps are on a finer mesh through Γ. A hybrid's is for the r²SCAN+rVV10 structure, as PBEsol's gap there plus the hybrid's change from it on a coarse mesh. The dielectric-dependent hybrid is PBE0 with its share of exact exchange set to 1 over PBEsol's mean optical permittivity there. In PBEsol and the LDA the force constants and the relaxations in a field have a real-space grid twice as fine as the structure's, since the force on Zr is sensitive to it.", "definitions": "Permittivities are relative and at fixed strain, for one domain with classical ions at 0 K, and have no part from moving walls, hopping defects or carriers. a, b and c are the conventional axes of the ideal perovskite structure, as this cell deforms them. Where it shears them, values along a, b and c are along the three perpendicular directions that lie nearest to them. A mean is a third of the trace. A numerical range is for every force constant being 0.1 eV/Å² stiffer or softer, and a permittivity is given as over a value where a direction that carries a dipole is too flat to resolve. The permittivity between two fields is the change in electric displacement over the change in field, each applied to the relaxed cell. An axis's soft mode is the lowest transverse vibration that gives at least a tenth of the ions' permittivity along it, or else the one that gives most. Where several give about a tenth, a slight change in the forces can change which that is. A negative frequency is an imaginary one. A polar distortion is one that allows a polarisation which the ions on their ideal sites wouldn't, and may be only a dopant's off-centring. Shifts are from the nearest ideal sites, less the anions' mean shift. Their polarisation has no part from the electrons, and includes that of the atoms that move around a dopant or vacancy, which isn't ferroelectricity. Space groups hold within 0.012 Å, and coordinations are Hoppe's effective ones. A cell's framework is the bonds of the cations on Zr's sites, up to 1.3 times each one's mean length. The cell counts as its phase while it keeps most of the ideal framework's bonds, gains few others, and keeps roughly its shape, so it may be tilted, distorted, or rebuilt around a dopant.", "known_errors": ["Against measurements, where the first method is judged by marks that were set beforehand. In these checks alone, a cell with any polar distortion counts as having a 1/ε of 0, since none of the measured crystals is ferroelectric.", "1/ε of zirconates, hafnates, scandates and like perovskites at room temperature, in r²SCAN+rVV10, PBEsol and the LDA: 22 values are off by a mean 10%, 13% and 11%, or with signs −2.5%, −8% and −2.3% (mark 20%). That passes.", "1/ε between undoped oxides or their axes, in r²SCAN+rVV10, PBEsol and the LDA: 20 changes are off by 23%, 24% and 26% of their mean size (mark 50%); the sign is right in 20, 20 and 20 of 20 (mark 80%). That passes. Scored again afterwards, with each polar cell's own permittivity: 20 changes are off by 24%, 26% and 26% of their mean size; the sign is right in 20, 19 and 20 of 20.", "The permittivity in a field has no check against measurements for such oxides.", "Undoped oxides' soft modes at room temperature, in r²SCAN+rVV10, PBEsol and the LDA: 11 values are off by a mean 17%, 27% and 15%, or with signs −14%, −27% and −9% (mark 15%). That misses.", "Undoped oxides' lattice constants at room temperature, in r²SCAN+rVV10, PBEsol and the LDA: 12 values are off by a mean 0.2%, 0.3% and 1.2%, or with signs −0.2%, −0.3% and −1.2% (mark 0.5%). That passes.", "Undoped oxides' optical permittivity, which for the first method is PBEsol's on its structure, in r²SCAN+rVV10, PBEsol and the LDA: 7 values are off by a mean 15%, 16% and 15%, or with signs 15%, 16% and 15% (mark 10%). That misses.", "Undoped oxides' gaps, mostly optical ones, in HSE06, the dielectric-dependent hybrid, r²SCAN+rVV10, PBEsol and the LDA: 18 values are off by a mean 8%, 6%, 29%, 42% and 40%, or with signs −2.6%, 3.0%, −29%, −42% and −40% (mark 10%); 11 changes are off by 38%, 20%, 38%, 48% and 43% of their mean size (mark 50%); the sign is right in 10, 11, 10, 9 and 10 of 11 (mark 80%). That passes.", "A ferroelectric cell's permittivity is that of one frozen domain. So a dopant or strain that makes it more polar can lower it here, and yet raise it at room temperature, by bringing the Curie point nearer. No such permittivity has a check against measurements.", "A finer k-mesh moved a soft mode's force constant by up to 0.1 eV/Å² in rutile, anatase and SrTiO₃, which is about 3% of a permittivity of 100, and 30% of one of 1,000. Equivalent axes can differ by as much. Four cases were repeated whole on finer meshes, which moved their gaps by under 1%.", "In the first 63 repeats in Quantum ESPRESSO, with other potentials, PBEsol's 1/ε differed by a median 3%. Soft crystals differed more: KTaO₃'s permittivity was about 330 here and 2,500 there, and BaO's 109 and 75.", "The learned potential slightly favours polar forms. Of the first 135 cells that were searched again from another seed, two ended lower, by 1 and 4 meV per formula unit. "], "doubts": ["Some of these results are doubtful; see the notes after them."], "static_permittivity_along_a_b_c": {"r²SCAN+rVV10": [48.7, 48.2, 48.7], "PBEsol": [57.0, 53.0, 57.0], "LDA": [50.1, 46.1, 50.1]}, "mean_static_permittivity": {"r²SCAN+rVV10": 48.6, "PBEsol": 55.6, "LDA": 48.8}, "optical_permittivity_along_a_b_c": {"PBEsol on the r²SCAN+rVV10 structure": [4.93, 4.95, 4.93], "PBEsol": [4.93, 4.98, 4.93], "LDA": [4.91, 4.97, 4.91]}, "along c (the most polarisable axis in PBEsol)": {"static_permittivity's_numerical_range": {"r²SCAN+rVV10": [47.1, 50.5], "PBEsol": [54.6, 59.5], "LDA": [48.3, 52.1]}, "permittivity_between_fields_of_±1_MV_per_cm": {"r²SCAN+rVV10": 48.4, "PBEsol": 56.2, "LDA": 49.8}, "polarisation_gained_in_each_field_uC_per_cm2": {"r²SCAN+rVV10": [4.2, 4.2], "PBEsol": [4.89, 4.89], "LDA": [4.32, 4.32]}, "energy_stored_in_each_field_J_per_cm3": {"r²SCAN+rVV10": [2.09, 2.09], "PBEsol": [2.42, 2.42], "LDA": [2.15, 2.15]}}, "soft_mode_along_a_b_c_per_cm": {"r²SCAN+rVV10": [113, 115, 113], "PBEsol": [104, 113, 104], "LDA": [112, 124, 112]}, "its_share_of_the_ions'_permittivity": {"r²SCAN+rVV10": [0.52, 0.51, 0.52], "PBEsol": [0.57, 0.51, 0.57], "LDA": [0.56, 0.47, 0.56]}, "the_cell's_lowest_and_highest_optical_vibration_per_cm": {"PBEsol": [22, 788]}, "gap_eV": {"r²SCAN+rVV10": 3.74, "PBEsol": 3.25, "LDA": 3.28, "HSE06": 4.75, "dielectric-dependent hybrid": 5.07}, "dielectric-dependent_hybrid's_share_of_exact_exchange": 0.203, "space_group": {"r²SCAN+rVV10": "I4/mcm", "PBEsol": "I4/mcm", "LDA": "I4/mcm"}, "a_b_c_A": {"r²SCAN+rVV10": [4.192, 4.197, 4.192], "PBEsol": [4.172, 4.191, 4.171], "LDA": [4.137, 4.164, 4.137]}, "angles_deg": {"r²SCAN+rVV10": [90.0, 90.0, 90.0], "PBEsol": [90.0, 90.0, 90.0], "LDA": [90.0, 90.0, 90.0]}, "volume_per_formula_unit_A3": {"r²SCAN+rVV10": 73.77, "PBEsol": 72.93, "LDA": 71.26}, "mean_polar_shift_of_Zr_along_a_b_c_A": {"r²SCAN+rVV10": [0.0, 0.0, 0.0], "PBEsol": [0.0, 0.0, 0.0], "LDA": [0.0, 0.0, 0.0]}, "mean_angle_at_the_anions_that_join_octahedra_deg": {"r²SCAN+rVV10": 176.5, "PBEsol": 172.9, "LDA": 171.7}, "what_explains_them_in_r²SCAN+rVV10": {"by_element": {"Ba": {"mean_bond_A": 2.96, "shortest_bond_A": 2.899, "coordination": 11.9, "largest_shift_A": 0.0, "mean_PBEsol_born_charge_along_a_b_c_e": [2.74, 2.76, 2.74]}, "Zr": {"mean_bond_A": 2.098, "shortest_bond_A": 2.098, "coordination": 6.0, "largest_shift_A": 0.0, "mean_PBEsol_born_charge_along_a_b_c_e": [6.1, 6.11, 6.1]}, "O": {"largest_shift_A": 0.1, "mean_PBEsol_born_charge_along_a_b_c_e": [-2.95, -2.96, -2.95]}}, "framework's_bonds": {"ideal": 24, "lost": 0, "new": 0}, "valence_edge": {"over_the_mean_potential_at_the_oxygen_cores_eV": 121.67, "elements'_shares": {"O": 0.99}}, "conduction_edge": {"over_the_mean_potential_at_the_oxygen_cores_eV": 125.42, "elements'_shares": {"Zr": 0.89, "Ba": 0.07}}}, "second_code": {"method": "PBEsol in Quantum ESPRESSO 7.5, with PseudoDojo's norm-conserving potentials at 100 Ry, on VASP's PBEsol structure and k-points. It has its own optical permittivity, Born charges and forces, with the ions free only along VASP's responses to fields. A negative inverse means that this structure is unstable there.", "1000_over_each_principal_static_permittivity": {"VASP": [17.6, 17.6, 18.9], "Quantum ESPRESSO": [18.7, 18.7, 20.1]}, "mean_optical_permittivity": {"VASP": 4.94, "Quantum ESPRESSO": 4.92}, "its_pressure_less_VASP's_GPa": 0.1}, "wholly_in_r²SCAN+rVV10": {"method": "The same structure and force constants, with r²SCAN+rVV10's own optical permittivity and Born charges, from finite fields on a k-mesh of their own. In tests in PBEsol, such meshes made the optical permittivity 2 to 3% too low.", "static_permittivity_along_a_b_c": [46.9, 46.3, 46.9], "optical_permittivity_along_a_b_c": [4.49, 4.5, 4.49]}, "r²SCAN+rVV10_structure": {"cell_A": [[4.192, 4.197, 0.0], [4.192, -4.197, 0.0], [0.0, 0.0, -8.384]], "fractional_positions": {"Ba": "0.0000 0.0000 0.5000; 0.0000 0.0000 0.0000; 0.5000 0.5000 0.5000; 0.5000 0.5000 0.0000", "Zr": "0.0000 0.5000 0.7500; 0.0000 0.5000 0.2500; 0.5000 0.0000 0.7500; 0.5000 0.0000 0.2500", "O": "0.9885 0.4885 0.5000; 0.0115 0.5115 0.0000; 0.2500 0.2500 0.7500; 0.5115 0.0115 0.5000; 0.2500 0.2500 0.2500; 0.4885 0.9885 0.0000; 0.2500 0.7500 0.7385; 0.2500 0.7500 0.2615; 0.7500 0.2500 0.7615; 0.7500 0.7500 0.7500; 0.7500 0.2500 0.2385; 0.7500 0.7500 0.2500"}}, "notes_on_the_results": {"doubts": ["In r²SCAN+rVV10 and PBEsol a vibration is so flat that the space group, and the directions of any tilts or polarisation, aren't settled."]}, "run_times": ["a search with the learned potential PET-MAD, 4 runs (10 to 20 atoms): 27 to 70 s each on 16 vCPUs (AMD EPYC, Intel Xeon).", "PBEsol permittivity and Born charges by perturbation theory in Quantum ESPRESSO (20 atoms): 1,721 s on 16 vCPUs (AMD EPYC).", "PBEsol forces on displaced atoms in Quantum ESPRESSO, 3 runs (20 atoms): 455 to 470 s each on 16 vCPUs (AMD EPYC)."]}